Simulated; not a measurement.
{"formula": "KGaBr6", "space_group": "P1", "property": "effective masses", "method": {"name": "r²SCAN+rVV10 without spin–orbit coupling or phonons, as the bare bands' conductivity masses, averaged over each edge's carriers at 300 K", "program": "The DFT code and BoltzTraP2 26.3.1", "known_error": "We have no test on bands as narrow as its holes', whose masses depend strongly on the functional, and whose real carriers often hop as small polarons, while in our tests the electrons' masses of 12 semiconductors were 8% off HSE06's."}, "notes": ["A carrier's mass is the harmonic mean over directions.", "The distance to the next band is the least at one k-point, among the states within 0.1 eV of the edge.", "Coordinates of k are in the reciprocal axes of the conventional cell.", "The remaining notes are on the crystal's structure and ground state.", "The gap of a halide in r²SCAN+rVV10 is typically 25 to 35% too narrow, by our tests."], "caution": "Some of these results are doubtful; see the notes after them.", "values": {"electron_mass_mₑ": 2.9, "electron_masses_by_direction_mₑ": {"at 23° from [101]": 1.1, "at 9° from the normal to the ac plane": 13, "at 5° from [10−1]": 42}, "electron_density_of_states_mass_mₑ": 6.7, "effective_density_of_conduction_states_at_300_K_per_cm3": 4.3e+20, "conduction_bottom_at": "near k = (0.14, −0.08, 0.24)", "distance_to_the_next_conduction_band_eV": 1.64, "hole_mass_mₑ": 7.0, "hole_masses_by_direction_mₑ": {"at 16° from the normal to the bc plane": 4.8, "at 22° from [011]": 7.6, "at 21° from the normal to the ab plane": 12}, "hole_density_of_states_mass_mₑ": 9.9, "effective_density_of_valence_states_at_300_K_per_cm3": 7.8e+20, "valence_top_at": "near k = (−0.33, 0.4, 0.15)", "distance_to_the_next_valence_band_eV": 0.01}, "structure": {"cell": {"a": 5.73, "b": 6.87, "c": 7.692, "alpha": 83.21, "beta": 105.72, "gamma": 113.04}, "sites": [["K", "1a", 0, 0, 0], ["Ga", "1a", 0.1387, 0.9339, 0.5344], ["Br", "1a", 0.2699, 0.7739, 0.3515], ["Br", "1a", 0.2139, 0.5422, 0.9122], ["Br", "1a", 0.475, 0.1131, 0.7798], ["Br", "1a", 0.5807, 0.5021, 0.1299], ["Br", "1a", 0.9623, 1.1727, 0.3731], ["Br", "1a", 0.8182, 0.6599, 0.6613]], "relaxed_in": "r²SCAN+rVV10", "starting_structure": "a calculated one from the Open Quantum Materials Database"}, "ground_state": {"method": "r²SCAN+rVV10", "program": "dft", "energy_above_hull_meV_per_atom": 28, "magnetic_order": "none"}, "notes_on_the_results": {"notes": ["HSE06 puts the valence top near k = (−0.52, 0.44, 0.13), so the holes' masses may differ from these.", "The remaining notes are on the crystal's structure and ground state.", "The crystal's relaxation moved far from the starting structure."]}, "run_times": {"this_property": ["r²SCAN+rVV10 single point with band energies, 5 runs (8 atoms, 48 k-points): from 6 s (bands at 106 k-points) to 31 s (bands at 297 k-points) on 16 vCPUs, summing to 96 s.", "r²SCAN+rVV10 single point with band energies (8 atoms, 48 k-points, bands at 2 k-points): 6 s on 4 vCPUs (AMD EPYC).", "BoltzTraP2, band interpolation and Boltzmann transport (8 atoms, 5 bands, 635 irreducible k-points): 10 s on 4 vCPUs (AMD EPYC).", "Together these used 27 vCPU-minutes."]}}